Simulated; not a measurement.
{"molecule": "LaMeCl2", "what": "How dichloro(methyl)lanthanum ionises, takes up an electron and breaks into ions, in the gas", "formula": "CH3Cl2La", "ligands": {"Me": "methyl"}, "about": "Each species is calculated as one molecule in vacuum, in its lowest form found. Molecules are chosen to fill series, and some have never been made.", "series": ["The ions of MMeCl2, in the gas", "The ions of LaCl2X, in the gas", "The ions of LaMe₃₋ₙClₙ, in the gas", "Ions by the loss of Me from MMeCl2, in the gas", "Ions by the loss of X from LaCl2X, in the gas", "Ions by the loss of Cl from MMeCl2, in the gas", "Ions by the loss of Cl from LaCl2X, in the gas"], "method": {"program": "PySCF 2.15.1, with density fitting. Our own code converges most of its orbitals, by direct minimisation, moves the atoms, and does some of its sums in a faster order.", "structures": "Relaxed in ωB97X-D3(BJ) and def2-TZVP (def2-SVP on C and H past 12 atoms), with core potentials beyond Kr, and with diffuse s and p functions for an anion. Differences of its forces gave the harmonic vibrations. Hirshfeld's charges and spins rest on spherical, spin-restricted Hartree–Fock atoms in their ground configurations, with fractional fillings.", "search": "A neutral's shapes, conformers and spins were searched with the learned potential OrbMol-v2, and then with DFT. Each ion was relaxed in its likely spins, first in def2-SVP, from the neutral's structure, from forms that the potential proposed and, with up to 8 atoms, from stretched and bent ones. It's the lowest form that any start reached, even if its bonds changed. Other isomers weren't searched for, and may lie lower.", "energies": "Differences of single points on those structures, with all electrons and scalar relativity (X2C), in x2c-TZVPPall with diffuse s, p and d functions (on H, x2c-TZVPall with a diffuse s). Each electronic state is the lowest found in ωB97X-D3(BJ), and the other methods start from it. Open shells are unrestricted, and so is a singlet where that was found to lower it. The main method is ωB97M-V, whose VV10 term is added after convergence, and B2GP-PLYP is a double hybrid. Each species has the spin that is lowest in ωB97M-V, unless all three other functionals put another lower. PBE0, and r²SCAN more so, tend to spread a hole or an extra electron too widely, which makes such ions too stable. An anion counts only if it holds its electron, in ωB97M-V and at its own structure, since the energy of one that doesn't depends on the basis.", "CCSD(T)": "On BHandHLYP's determinant of the same state, in x2c-QZVPPall with diffuse s to f functions (on H, x2c-TZVPPall with diffuse s and p). The empty orbitals are cut to the natural ones with fillings over about 10⁻⁴, and MP2 adds the rest. The valence is correlated, with the outer core of groups 1 to 12 and the filled d shell of groups 13 and 14. It isn't extrapolated to a complete basis.", "shared_terms": "Every method's value includes the same spin–orbit shift, from two-component X2C with Boettger's screening, in a split-valence basis, with 30% exact and 70% non-collinear Slater exchange, whose spin part is scaled where a transition metal's spin would otherwise change. In tests that scaling itself lowered a state by up to 0.14 eV (2% of an ionisation energy), and which states had it isn't recorded. The shift can also miss much of a degenerate level's lowering, which matters most in small radicals of heavy metals. Adiabatic values and thresholds are for 0 K, with the same unscaled zero-point energies. Vertical ones have none. An affinity is positive where the anion lies below the neutral.", "neutrals_whose_search_was_refined_in_PBE0-D3(BJ)_in_dft": ["LaMeCl2", "LaCl2", "CH3"]}, "checks_against_measurements": ["On 24 measured vertical ionisation energies of transition metals' compounds (d⁰ and d¹⁰ halides and oxides, metallocenes and two carbonyls), ωB97M-V is off by a mean of 0.22 eV (2.3%), which passes the limit of 5% that was set beforehand, as do its trends. It had no case like this one, so this counts as unchecked.", "On 23 measured adiabatic ionisation energies of transition metals' compounds (small oxides, carbonyls, Cp compounds and three monofluorides), ωB97M-V is off by a mean of 0.22 eV (2.9%), which passes the limit of 5% that was set beforehand, as do its trends. It had no case like this one, so this counts as unchecked.", "On 36 measured adiabatic electron affinities of transition metals' compounds (mostly oxides and carbonyls, with only two halides), ωB97M-V is off by a mean of 0.20 eV (9.8%), which passes the limit of 12% that was set beforehand, as do its trends. It had no case like this one, so this counts as unchecked.", "On 14 measured vertical detachment energies (two thirds of them of metal halides' closed-shell anions), ωB97M-V is off by a mean of 0.13 eV (2.7%), but that is too few to judge. It gave no value for 1 more. Its mean signed error is -2.0%, and its largest is 0.22 eV. Its differences between related molecules are 17% off, and 5 of the 5 that are clearly not zero have the right sign. The other methods' mean errors are PBE0-D3(BJ) 11.1% on 14, r²SCAN-D4 15.0% on 14, B2GP-PLYP-D3(BJ) 5.4% on 14, CCSD(T) 1.2% on 14.", "On 16 measured thresholds of dissociative ionisation (of halomethanes, three hydrides and three carbonyls), ωB97M-V is off by a mean of 0.25 eV (2.1%), which passes the limit of 3% that was set beforehand, as do its trends. It had no case like this one, so this counts as unchecked.", "Vertical affinities and the other thresholds have no check of their own."], "check_of_the_search": "120 of these molecules, of up to 25 atoms, were drawn at random and calculated again from other starts, with twice the search. Of 63 main-group ones, 59 kept their ionisation energies and adiabatic affinity within 0.05 eV (about 0.5% of an ionisation energy), and in 1 a value changed by over 0.2 eV or only one search found the ion. Of 57 with a transition metal, 54 kept their ionisation energies and adiabatic affinity within 0.05 eV (about 0.5% of an ionisation energy), and in none a value changed by over 0.2 eV or only one search found the ion.", "check_in_a_second_code": "Psi4 1.11 repeated ωB97M-V's single points for 56 small molecules drawn at random, from its own first guess and with no search for the electronic state. Of 99 adiabatic ionisation energies and affinities, 88 agree within 0.02 eV (about 0.2% of an ionisation energy, or 1% of an affinity), and 9 differ by over 0.1 eV. In 8 of those Psi4's total energies are the higher, as they would be if it stopped in a higher state. The median difference is 0.3 meV. ", "ionisation": {"vertical_ionisation_energy": {"eV": {"ωB97M-V": 9.0, "PBE0-D3(BJ)": 8.85, "r²SCAN-D4": 8.67, "B2GP-PLYP-D3(BJ)": 8.89, "CCSD(T)": 8.97}, "agreement": "They agree on its sign, and span 0.33 eV (4% of ωB97M-V's).", "of_which_eV": {"spin–orbit": 0.0}}, "adiabatic_ionisation_energy": {"eV": {"ωB97M-V": 8.15, "PBE0-D3(BJ)": 8.04, "r²SCAN-D4": 7.93, "B2GP-PLYP-D3(BJ)": 8.01, "CCSD(T)": 8.12}, "agreement": "They agree on its sign, and span 0.22 eV (3% of ωB97M-V's).", "of_which_eV": {"zero-point": -0.01, "spin–orbit": -0.01}}, "the_ion's_relaxation_from_the_neutral's_structure_in_ωB97M-V_eV": -0.83, "the_orbital_that_is_emptied_in_ωB97M-V": {"percent_on": {"C 2p": 69, "La 5d": 11, "C 2s": 4}, "rms_radius_Å": 1.6, "without_that_electron_it_is_a": "doublet"}}, "attachment": {"vertical_electron_affinity": {"eV": {"ωB97M-V": 0.99, "PBE0-D3(BJ)": 1.13, "r²SCAN-D4": 1.13, "B2GP-PLYP-D3(BJ)": 1.11, "CCSD(T)": 1.15}, "agreement": "They agree on its sign, and span 0.16 eV (16% of ωB97M-V's).", "of_which_eV": {"spin–orbit": 0.0}}, "adiabatic_electron_affinity": {"eV": {"ωB97M-V": 1.07, "PBE0-D3(BJ)": 1.18, "r²SCAN-D4": 1.2, "B2GP-PLYP-D3(BJ)": 1.19, "CCSD(T)": 1.23}, "agreement": "They agree on its sign, and span 0.16 eV (15% of ωB97M-V's).", "of_which_eV": {"zero-point": 0.02, "spin–orbit": -0.01}}, "anion's_vertical_detachment_energy": {"eV": {"ωB97M-V": 1.17, "PBE0-D3(BJ)": 1.3, "r²SCAN-D4": 1.29, "B2GP-PLYP-D3(BJ)": 1.28, "CCSD(T)": 1.32}, "agreement": "They agree on its sign, and span 0.15 eV (13% of ωB97M-V's).", "of_which_eV": {"spin–orbit": 0.0}}, "the_ion's_relaxation_from_the_neutral's_structure_in_ωB97M-V_eV": -0.08, "the_extra_electron's_orbital_in_the_relaxed_anion_in_ωB97M-V": {"percent_on": {"La 6s": 43, "La 5d": 38, "beyond the free atoms' filled and partly filled shells": 18}, "rms_radius_Å": 2.5, "without_that_electron_it_is_a": "singlet"}}, "breaking": {"a_threshold_is": "The least energy that an electron has to bring, for two parts at rest in their lowest forms. An ion can appear later than that, since no barrier or rate of breaking is calculated, and attachment happens only at the molecule's resonances, which aren't calculated either. A negative threshold means that the step gives out energy. To break a bond into neutrals or an ion pair, an electron usually has to excite the molecule first, which can take several eV more than the energy given. Only the breaks that are listed were calculated, and another, such as one within a ligand or the loss of H2 or HX, may need less.", "breaks": [{"parts": [{"species": "LaCl2", "name": "lanthanum dichloride", "spins": {"LaCl2": "doublet", "LaCl2⁺": "singlet", "LaCl2⁻": "singlet"}, "in_ωB97M-V_eV": {"adiabatic ionisation energy": 5.86, "adiabatic electron affinity": 1.28}}, {"species": "CH3", "name": "methyl radical", "spins": {"CH3": "doublet", "CH3⁺": "singlet", "CH3⁻": "singlet"}, "in_ωB97M-V_eV": {"adiabatic ionisation energy": 9.74, "adiabatic electron affinity": 0.05}}], "thresholds": [{"bond dissociation energy at 0 K": "LaMeCl2 → LaCl2 + CH3", "eV": {"ωB97M-V": 2.87, "PBE0-D3(BJ)": 2.7, "r²SCAN-D4": 2.56, "B2GP-PLYP-D3(BJ)": 2.65, "CCSD(T)": 2.76}, "agreement": "They agree on its sign, and span 0.31 eV (11% of ωB97M-V's).", "of_which_eV": {"zero-point": -0.09, "spin–orbit": -0.01}}, {"dissociative ionisation": "e⁻ + LaMeCl2 → LaCl2⁺ + CH3 + 2 e⁻", "eV": {"ωB97M-V": 8.72, "PBE0-D3(BJ)": 8.64, "r²SCAN-D4": 8.5, "B2GP-PLYP-D3(BJ)": 8.61, "CCSD(T)": 8.7}, "agreement": "They agree on its sign, and span 0.22 eV (3% of ωB97M-V's).", "of_which_eV": {"zero-point": -0.08, "spin–orbit": -0.01}, "dissociation_energy_of_LaMeCl2⁺_into_these_in_ωB97M-V_eV": 0.57}, {"dissociative ionisation": "e⁻ + LaMeCl2 → LaCl2 + CH3⁺ + 2 e⁻", "eV": {"ωB97M-V": 12.6, "PBE0-D3(BJ)": 12.7, "r²SCAN-D4": 12.72, "B2GP-PLYP-D3(BJ)": 12.43, "CCSD(T)": 12.57}, "agreement": "They agree on its sign, and span 0.29 eV (2% of ωB97M-V's).", "of_which_eV": {"zero-point": -0.04, "spin–orbit": -0.01}, "dissociation_energy_of_LaMeCl2⁺_into_these_in_ωB97M-V_eV": 4.45}, {"dissociative attachment": "e⁻ + LaMeCl2 → LaCl2⁻ + CH3", "eV": {"ωB97M-V": 1.59, "PBE0-D3(BJ)": 1.58, "r²SCAN-D4": 1.37, "B2GP-PLYP-D3(BJ)": 1.39, "CCSD(T)": 1.3}, "agreement": "They agree on its sign, and span 0.29 eV (18% of ωB97M-V's).", "of_which_eV": {"zero-point": -0.09, "spin–orbit": -0.02}, "dissociation_energy_of_LaMeCl2⁻_into_these_in_ωB97M-V_eV": 2.66}, {"dissociative attachment": "e⁻ + LaMeCl2 → LaCl2 + CH3⁻", "eV": {"ωB97M-V": 2.82, "PBE0-D3(BJ)": 2.78, "r²SCAN-D4": 2.69, "B2GP-PLYP-D3(BJ)": 2.7, "CCSD(T)": 2.71}, "agreement": "They agree on its sign, and span 0.13 eV (5% of ωB97M-V's).", "of_which_eV": {"zero-point": -0.12, "spin–orbit": -0.01}, "dissociation_energy_of_LaMeCl2⁻_into_these_in_ωB97M-V_eV": 3.89}, {"ion pair": "e⁻ + LaMeCl2 → LaCl2⁺ + CH3⁻ + e⁻", "eV": {"ωB97M-V": 8.67, "PBE0-D3(BJ)": 8.71, "r²SCAN-D4": 8.63, "B2GP-PLYP-D3(BJ)": 8.66, "CCSD(T)": 8.64}, "agreement": "They agree on its sign, and span 0.08 eV (1% of ωB97M-V's).", "of_which_eV": {"zero-point": -0.11, "spin–orbit": -0.01}}]}, {"parts": [{"species": "LaMeCl", "name": "chloro(methyl)lanthanum", "spins": {"LaMeCl": "doublet", "LaMeCl⁺": "singlet", "LaMeCl⁻": "singlet"}, "in_ωB97M-V_eV": {"adiabatic ionisation energy": 5.51, "adiabatic electron affinity": 1.02}}, {"species": "Cl", "name": "chlorine atom", "spins": {"Cl": "doublet", "Cl⁺": "triplet", "Cl⁻": "singlet"}, "in_ωB97M-V_eV": {"adiabatic ionisation energy": 12.99, "adiabatic electron affinity": 3.59}}], "thresholds": [{"bond dissociation energy at 0 K": "LaMeCl2 → LaMeCl + Cl", "eV": {"ωB97M-V": 5.39, "PBE0-D3(BJ)": 5.22, "r²SCAN-D4": 5.25, "B2GP-PLYP-D3(BJ)": 5.24, "CCSD(T)": 5.26}, "agreement": "They agree on its sign, and span 0.17 eV (3% of ωB97M-V's).", "of_which_eV": {"zero-point": -0.01, "spin–orbit": -0.06}}, {"dissociative ionisation": "e⁻ + LaMeCl2 → LaMeCl⁺ + Cl + 2 e⁻", "eV": {"ωB97M-V": 10.9, "PBE0-D3(BJ)": 10.82, "r²SCAN-D4": 10.85, "B2GP-PLYP-D3(BJ)": 10.86, "CCSD(T)": 10.86}, "agreement": "They agree on its sign, and span 0.08 eV (1% of ωB97M-V's).", "of_which_eV": {"zero-point": 0.0, "spin–orbit": -0.03}, "dissociation_energy_of_LaMeCl2⁺_into_these_in_ωB97M-V_eV": 2.75}, {"dissociative ionisation": "e⁻ + LaMeCl2 → LaMeCl + Cl⁺ + 2 e⁻", "eV": {"ωB97M-V": 18.37, "PBE0-D3(BJ)": 18.19, "r²SCAN-D4": 18.28, "B2GP-PLYP-D3(BJ)": 18.12, "CCSD(T)": 18.16}, "agreement": "They agree on its sign, and span 0.25 eV (1% of ωB97M-V's).", "of_which_eV": {"zero-point": -0.01, "spin–orbit": -0.03}, "dissociation_energy_of_LaMeCl2⁺_into_these_in_ωB97M-V_eV": 10.22}, {"dissociative attachment": "e⁻ + LaMeCl2 → LaMeCl⁻ + Cl", "eV": {"ωB97M-V": 4.37, "PBE0-D3(BJ)": 4.32, "r²SCAN-D4": 4.31, "B2GP-PLYP-D3(BJ)": 4.22, "CCSD(T)": 4.04}, "agreement": "They agree on its sign, and span 0.33 eV (8% of ωB97M-V's).", "of_which_eV": {"zero-point": -0.04, "spin–orbit": -0.07}, "dissociation_energy_of_LaMeCl2⁻_into_these_in_ωB97M-V_eV": 5.44}, {"dissociative attachment": "e⁻ + LaMeCl2 → LaMeCl + Cl⁻", "eV": {"ωB97M-V": 1.8, "PBE0-D3(BJ)": 1.7, "r²SCAN-D4": 1.68, "B2GP-PLYP-D3(BJ)": 1.73, "CCSD(T)": 1.73}, "agreement": "They agree on its sign, and span 0.12 eV (7% of ωB97M-V's).", "of_which_eV": {"zero-point": -0.01, "spin–orbit": -0.02}, "dissociation_energy_of_LaMeCl2⁻_into_these_in_ωB97M-V_eV": 2.87}, {"ion pair": "e⁻ + LaMeCl2 → LaMeCl⁺ + Cl⁻ + e⁻", "eV": {"ωB97M-V": 7.31, "PBE0-D3(BJ)": 7.3, "r²SCAN-D4": 7.27, "B2GP-PLYP-D3(BJ)": 7.35, "CCSD(T)": 7.34}, "agreement": "They agree on its sign, and span 0.08 eV (1% of ωB97M-V's).", "of_which_eV": {"zero-point": 0.0, "spin–orbit": 0.01}}]}], "notes": ["In ωB97M-V the lowest dissociative ionisation here is e⁻ + LaMeCl2 → LaCl2⁺ + CH3 + 2 e⁻, at 8.72 eV. It's the lowest in the other methods too.", "In ωB97M-V the lowest dissociative attachment here is e⁻ + LaMeCl2 → LaCl2⁻ + CH3, at 1.59 eV. It's the lowest in the other methods too."]}, "structures": [{"species": "LaMeCl2", "spin": "singlet", "in_ωB97X-D3(BJ)": {"parts": [{"part": "La", "count": 1, "Hirshfeld_charge_e": 0.98}, {"part": "Me", "count": 1, "distances_Å": {"La–C": 2.459}, "Hirshfeld_charge_e": -0.29}, {"part": "Cl", "count": 2, "distances_Å": {"La–Cl": 2.607}, "Hirshfeld_charge_e": -0.34}], "angles_degrees": {"C–La–Cl": [111], "Cl–La–Cl": [121]}, "zero_point_energy_eV": 0.946, "harmonic_wavenumbers_cm⁻¹": "44 54 67 83 300 325 326 407 438 1170 1434 1441 3000 3073 3101", "atoms_Å": "La 0.000 0.000 0.000; C -0.044 -1.596 -1.871; H -0.801 -1.343 -2.624; H 0.920 -1.669 -2.388; H -0.286 -2.610 -1.515; Cl 2.416 0.891 0.404; Cl -2.035 1.626 -0.103"}}, {"species": "LaMeCl2⁺", "spin": "doublet", "⟨S²⟩_in_ωB97M-V": 0.75, "starts_relaxed": {"by the learned potential": 22, "by DFT": 7}, "in_ωB97X-D3(BJ)": {"parts": [{"part": "La", "count": 1, "Hirshfeld_charge_e": 1.21, "Hirshfeld_spin": 0.13}, {"part": "Me", "count": 1, "distances_Å": {"La–C": 3.335}, "Hirshfeld_charge_e": 0.21, "Hirshfeld_spin": 0.87}, {"part": "Cl", "count": 2, "distances_Å": {"La–Cl": 2.498}, "Hirshfeld_charge_e": -0.21, "Hirshfeld_spin": 0.0}], "angles_degrees": {"C–La–Cl": [96, 99], "Cl–La–Cl": [110]}, "zero_point_energy_eV": 0.938, "harmonic_wavenumbers_cm⁻¹": "25 34 41 80 259 279 286 390 391 896 1410 1411 3095 3267 3272", "atoms_Å": "La 0.000 0.000 0.000; C 0.016 -1.869 -2.762; H -0.756 -1.260 -3.224; H 1.057 -1.652 -2.981; H -0.248 -2.854 -2.392; Cl 2.288 0.952 -0.316; Cl -1.734 1.675 -0.654"}}, {"species": "LaMeCl2⁻", "spin": "doublet", "⟨S²⟩_in_ωB97M-V": 0.75, "starts_relaxed": {"by the learned potential": 22, "by DFT": 7}, "in_ωB97X-D3(BJ)": {"parts": [{"part": "La", "count": 1, "Hirshfeld_charge_e": 0.25, "Hirshfeld_spin": 0.94}, {"part": "Me", "count": 1, "distances_Å": {"La–C": 2.52}, "Hirshfeld_charge_e": -0.4, "Hirshfeld_spin": 0.03}, {"part": "Cl", "count": 2, "distances_Å": {"La–Cl": 2.682}, "Hirshfeld_charge_e": -0.42, "Hirshfeld_spin": 0.01}], "angles_degrees": {"C–La–Cl": [109, 110], "Cl–La–Cl": [116]}, "zero_point_energy_eV": 0.929, "harmonic_wavenumbers_cm⁻¹": "40 69 75 87 273 279 306 360 394 1111 1442 1443 2977 3051 3075", "atoms_Å": "La 0.000 0.000 0.000; C 0.142 -1.173 -2.226; H -0.722 -0.996 -2.881; H 1.045 -0.916 -2.798; H 0.183 -2.258 -2.034; Cl 2.442 0.878 0.676; Cl -1.951 1.838 -0.067"}}], "run_times": ["ωB97X-D3(BJ) relaxations of a neutral species, with its vibrations, and its single points in four functionals and with spin–orbit coupling, and its ions at that structure, its Hartree–Fock orbitals and its dipole in small fields, in PySCF, 5 runs (1 to 7 atoms): 20 to 897 s each on 4 vCPUs (AMD EPYC).", "CCSD(T) in a quadruple-zeta basis, in PySCF, 12 runs (3 to 7 atoms): 60 to 991 s each on 8 vCPUs (AMD EPYC, Intel Xeon).", "search over the ions' shapes, conformers and spins, with the learned potential OrbMol-v2, 4 runs (3 to 7 atoms): 16 to 39 s each on 4 vCPUs (AMD EPYC).", "ωB97X-D3(BJ) relaxations of a cation, with its vibrations, and its single points in four functionals and with spin–orbit coupling, in PySCF, 5 runs (1 to 7 atoms): 14 to 667 s each on 4 vCPUs (AMD EPYC, Intel Xeon).", "ωB97X-D3(BJ) relaxations of an anion, with its vibrations, and its single points in four functionals and with spin–orbit coupling, in PySCF, 5 runs (1 to 7 atoms): 13 to 811 s each on 4 vCPUs (AMD EPYC).", "CCSD(T) in a quadruple-zeta basis, in PySCF, 6 runs (1 to 4 atoms): 6 to 14 s each on 4 vCPUs (AMD EPYC).", "search over shapes, conformers and spins, with the learned potential OrbMol-v2 (6 atoms): 18 s on 4 vCPUs (AMD EPYC)."]}